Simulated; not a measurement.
{"formula": "Ca2Cr2N3", "space_group": "C2/m", "property": "band gap", "method": {"name": "HSE06, without phonons or spin–orbit coupling", "program": "dft", "known_error": "In our tests HSE06 left no gap in two magnets that are measured to have one of about 1 eV or more."}, "notes": ["The calculation keeps the crystal's symmetry, so it could miss a gap that needs orbitals or charges to order, or atoms to pair.", "The remaining notes are on the crystal's structure and ground state.", "r²SCAN can give a metal moments that are too large, or that the real one lacks, and can choose the wrong order.", "r²SCAN puts the magnetic metals Cr, Fe and Co too low in energy beside many of their compounds, so this crystal's energy above the hull may be too high."], "caution": "The crystal's structure or ground state is in some doubt; see the notes after the results.", "values": {"band_gap_eV": 0.0}, "structure": {"cell": {"a": 10.662, "b": 3.272, "c": 5.502, "beta": 104.74}, "sites": [["Ca", "4i", 0.3847, 0, 0.6683], ["Cr", "4i", 0.1515, 0, 0.8939], ["N", "2a", 0, 0, 0], ["N", "4i", 0.278, 0, 0.2308]], "relaxed_in": "r²SCAN", "starting_structure": "a calculated one from the Alexandria database"}, "ground_state": {"method": "r²SCAN", "program": "dft", "energy_above_hull_meV_per_atom": 102, "band_gap_eV": 0.0, "magnetic_order": "antiferromagnetic"}, "notes_on_the_results": {"notes": ["The remaining notes are on the crystal's structure and ground state.", "Without a U, r²SCAN may turn an insulating nitride with moments into a metal: in our tests HSE06 opened a gap of over 0.3 eV in 12 of 40 such metals."]}, "run_times": {"this_property": ["HSE06 single point with band energies (14 atoms, 108 k-points, bands at 11 k-points, spin-polarised): 60 s on 16 vCPUs (AMD EPYC).", "PBEsol+U single point, 4 runs (14 atoms, 24 k-points, spin-polarised): 6 to 7 s each on 4 vCPUs (AMD EPYC), summing to 25 s.", "PBEsol+U search for the lowest filling of the orbitals (14 atoms, 24 k-points, spin-polarised, light settings): 10 s on 4 vCPUs (AMD EPYC).", "HSE06 single point (14 atoms, 108 k-points, spin-polarised): 34 s on 16 vCPUs (AMD EPYC).", "Together these used 27 vCPU-minutes."]}}